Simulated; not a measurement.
{"material": "amorphous Si₀.₈Ti₀.₂O₂ on 4H-SiC", "family": "amorphous insulators on GaN and silicon carbide", "design": {"channel": "4H-SiC", "host": "Si", "guest": "Ti", "share": 0.2, "nitrogen": 0}, "what": "one periodic stack of amorphous Si₀.₈Ti₀.₂O₂ and 4H-SiC(0001), with two interfaces", "formula": "Ti7C120H24O82Si148", "method": "Quenched from the melt with the learned potential PET-MAD, and partly relaxed in r²SCAN with the channel's inner planes held. The barriers use this stack's line-up, HSE06 edges for the channel, and dielectric-dependent PBE0 edges for the vibrating glass. The channel is two mirrored halves, whose backs are capped with hydrogen and face each other across a gap.", "check_against_measurements": {"summary": "Barriers for holes were compared with 18 photoemission values from three groups, mostly of simple oxides on GaN. A change of insulator within one group's values was 0.63 eV off, against 1.03 eV for predicting no change, but among the metal oxides alone it was hardly better than predicting no change. Barriers for electrons failed the same check (1.6 eV off, no better than no change), and oxynitrides, the interface's own dipole and the other properties are unchecked.", "properties": {"barrier for holes": {"bar": "missed, with an error in a change of 0.63 eV, where 0.5 was allowed and predicting no change gives 1.03", "least_change_taken_as_resolved": "0.65 eV"}}, "failed": {"barrier for electrons": "an error in a change of 1.63 eV, against a bar of 0.50 and 1.60 for predicting no change"}}, "known_limit": "Against 12 measured cases on GaN and SiC, ten of this method's conduction edges were within about 0.8 eV, as often high as low. MgO's was about 3 eV too low, and that of an oxide of Al and Ti 1.5 eV too high. So a change in the barrier for electrons between insulators was no better than predicting none.", "caveats": ["By our own rule, a cell is partly crystallised if its cations' strongest Bragg peak is over half a perfect crystal's. Glassy ones have 0.15 to 0.4 of it, and some lie between.", "The hybrid's gaps of these glasses can miss those of real films by about 2 eV either way. Silica's is 9.9 eV against a measured 8.9 (Afanas'ev and Stesmans, 2000), and MgO's barriers on GaN are 2.3 eV for holes and 0.1 for electrons, against a measured 1.2 and 2.8 (Supardan and colleagues, 2019)."], "against_photoemission": "This very pair wasn't compared. In the check's SiO₂ on 4H-SiC, the insulator's conduction edge over the channel's valence edge is 0.13 eV above one group's measured value, and the barrier for holes is 0.88 eV above one group's measured value. This design may miss by another amount.", "quench_ps": 13.8, "partly_crystallised": false, "strongest_bragg_peak_of_the_cations": 0.248, "barriers_ev": {"electrons": 2.541, "holes": 2.08}, "r2scan_gap_at_one_k_point_ev": 0.189, "largest_force_left_ev_angstrom": 0.072, "structure_from_learned_potential": {"lattice_angstrom": [[9.228, 5.328, 0.0], [-9.228, 5.328, 0.0], [0.0, 0.0, 46.463]], "sites_fractional": [["Si", 0.0002, 0.5022, 0.5823], ["Si", 0.1679, 0.8383, 0.5875], ["Si", 0.9972, 0.0103, 0.5891], ["Si", 0.1649, 0.3347, 0.5904], ["Si", 0.3308, 0.6659, 0.5896], ["Si", 0.3278, 0.1696, 0.5896], ["Si", 0.5109, 0.5089, 0.5917], ["Si", 0.666, 0.8342, 0.5894], ["Si", 0.5003, 0.0022, 0.589], ["Si", 0.6597, 0.326, 0.592], ["Si", 0.8459, 0.6832, 0.5918], ["Si", 0.83, 0.1684, 0.5871], ["C", 0.1667, 0.6688, 0.575], ["C", 0.3346, 0.0046, 0.576], ["C", 0.1645, 0.1715, 0.5753], ["C", 0.3362, 0.5005, 0.5781], ["C", 0.4975, 0.833, 0.5766], ["C", 0.5003, 0.3367, 0.5778], ["C", 0.6743, 0.6716, 0.5765], ["C", 0.829, 0.0012, 0.5751], ["C", 0.6655, 0.1691, 0.5752], ["C", 0.8312, 0.5027, 0.58], ["C", 0.0035, 0.8438, 0.5757], ["C", 0.001, 0.3363, 0.5751], ["Si", 0.1673, 0.6671, 0.5343], ["Si", 0.3336, 0.0014, 0.5354], ["Si", 0.1664, 0.1675, 0.5353], ["Si", 0.3344, 0.4995, 0.5363], ["Si", 0.4998, 0.8332, 0.5357], ["Si", 0.4999, 0.334, 0.5363], ["Si", 0.6684, 0.6677, 0.5359], ["Si", 0.8321, 0.9993, 0.535], ["Si", 0.6658, 0.1668, 0.5351], ["Si", 0.8317, 0.5003, 0.5358], ["Si", 1.0, 0.8358, 0.5353], ["Si", 0.0007, 0.3336, 0.5344], ["C", 0.1667, 0.5, 0.5222], ["C", 0.3333, 0.8333, 0.5222], ["C", 0.1667, 1.0, 0.5222], ["C", 0.3333, 0.3333, 0.5222], ["C", 0.5, 0.6667, 0.5222], ["C", 0.5, 0.1667, 0.5222], ["C", 0.6667, 0.5, 0.5222], ["C", 0.8333, 0.8333, 0.5222], ["C", 0.6667, 1.0, 0.5222], ["C", 0.8333, 0.3333, 0.5222], ["C", 0.0, 0.6667, 0.5222], ["C", 0.0, 0.1667, 0.5222], ["Si", 0.1667, 0.5, 0.4814], ["Si", 0.3333, 0.8333, 0.4814], ["Si", 0.1667, 1.0, 0.4814], ["Si", 0.3333, 0.3333, 0.4814], ["Si", 0.5, 0.6667, 0.4814], ["Si", 0.5, 0.1667, 0.4814], ["Si", 0.6667, 0.5, 0.4814], ["Si", 0.8333, 0.8333, 0.4814], ["Si", 0.6667, 1.0, 0.4814], ["Si", 0.8333, 0.3333, 0.4814], ["Si", 0.0, 0.6667, 0.4814], ["Si", 0.0, 0.1667, 0.4814], ["C", 0.1667, 0.6667, 0.4679], ["C", 0.3333, 0.0, 0.4679], ["C", 0.1667, 0.1667, 0.4679], ["C", 0.3333, 0.5, 0.4679], ["C", 0.5, 0.8333, 0.4679], ["C", 0.5, 0.3333, 0.4679], ["C", 0.6667, 0.6667, 0.4679], ["C", 0.8333, 0.0, 0.4679], ["C", 0.6667, 0.1667, 0.4679], ["C", 0.8333, 0.5, 0.4679], ["C", 0.0, 0.8333, 0.4679], ["C", 0.0, 0.3333, 0.4679], ["Si", 0.1667, 0.6667, 0.4272], ["Si", 0.3333, 0.0, 0.4272], ["Si", 0.1667, 0.1667, 0.4272], ["Si", 0.3333, 0.5, 0.4272], ["Si", 0.5, 0.8333, 0.4272], ["Si", 0.5, 0.3333, 0.4272], ["Si", 0.6667, 0.6667, 0.4272], ["Si", 0.8333, 0.0, 0.4272], ["Si", 0.6667, 0.1667, 0.4272], ["Si", 0.8333, 0.5, 0.4272], ["Si", 0.0, 0.8333, 0.4272], ["Si", 0.0, 0.3333, 0.4272], ["C", 1.0, 0.5, 0.4138], ["C", 0.1667, 0.8333, 0.4138], ["C", 0.0, 0.0, 0.4138], ["C", 0.1667, 0.3333, 0.4138], ["C", 0.3333, 0.6667, 0.4138], ["C", 0.3333, 0.1667, 0.4138], ["C", 0.5, 0.5, 0.4138], ["C", 0.6667, 0.8333, 0.4138], ["C", 0.5, 1.0, 0.4138], ["C", 0.6667, 0.3333, 0.4138], ["C", 0.8333, 0.6667, 0.4138], ["C", 0.8333, 0.1667, 0.4138], ["Si", 1.0, 0.5, 0.373], ["Si", 0.1667, 0.8333, 0.373], ["Si", 0.0, 0.0, 0.373], ["Si", 0.1667, 0.3333, 0.373], ["Si", 0.3333, 0.6667, 0.373], ["Si", 0.3333, 0.1667, 0.373], ["Si", 0.5, 0.5, 0.373], ["Si", 0.6667, 0.8333, 0.373], ["Si", 0.5, 1.0, 0.373], ["Si", 0.6667, 0.3333, 0.373], ["Si", 0.8333, 0.6667, 0.373], ["Si", 0.8333, 0.1667, 0.373], ["C", 0.1667, 0.6667, 0.3595], ["C", 0.3333, 0.0, 0.3595], ["C", 0.1667, 0.1667, 0.3595], ["C", 0.3333, 0.5, 0.3595], ["C", 0.5, 0.8333, 0.3595], ["C", 0.5, 0.3333, 0.3595], ["C", 0.6667, 0.6667, 0.3595], ["C", 0.8333, 0.0, 0.3595], ["C", 0.6667, 0.1667, 0.3595], ["C", 0.8333, 0.5, 0.3595], ["C", 0.0, 0.8333, 0.3595], ["C", 0.0, 0.3333, 0.3595], ["H", 0.1667, 0.6667, 0.3364], ["H", 0.3333, 0.0, 0.3364], ["H", 0.1667, 0.1667, 0.3364], ["H", 0.3333, 0.5, 0.3364], ["H", 0.5, 0.8333, 0.3364], ["H", 0.5, 0.3333, 0.3364], ["H", 0.6667, 0.6667, 0.3364], ["H", 0.8333, 0.0, 0.3364], ["H", 0.6667, 0.1667, 0.3364], ["H", 0.8333, 0.5, 0.3364], ["H", 0.0, 0.8333, 0.3364], ["H", 0.0, 0.3333, 0.3364], ["Si", 1.0, 0.5004, 0.0003], ["Si", 0.169, 0.8347, 0.0004], ["Si", 0.9996, 0.0041, 0.0017], ["Si", 0.1687, 0.3358, 0.9995], ["Si", 0.3294, 0.6641, 0.9975], ["Si", 0.3361, 0.1697, 0.9994], ["Si", 0.5048, 0.5, 0.9999], ["Si", 0.6673, 0.836, 0.9999], ["Si", 0.502, 0.0132, 0.997], ["Si", 0.6711, 0.3373, 0.0002], ["Si", 0.8345, 0.6705, 0.9997], ["Si", 0.8335, 0.1662, 0.0004], ["C", 0.1668, 0.6667, 0.0134], ["C", 0.335, 0.0031, 0.0131], ["C", 0.1698, 0.17, 0.013], ["C", 0.3362, 0.5019, 0.0126], ["C", 0.4976, 0.8376, 0.01], ["C", 0.5024, 0.3329, 0.0139], ["C", 0.668, 0.6704, 0.0136], ["C", 0.8317, 0.0012, 0.015], ["C", 0.6694, 0.1698, 0.0131], ["C", 0.8355, 0.5039, 0.0136], ["C", 0.0018, 0.8363, 0.0131], ["C", 0.0003, 0.3328, 0.0134], ["Si", 0.1669, 0.6665, 0.054], ["Si", 0.3342, 0.0007, 0.0539], ["Si", 0.1678, 0.1677, 0.054], ["Si", 0.3339, 0.5005, 0.0536], ["Si", 0.499, 0.8342, 0.0528], ["Si", 0.5003, 0.333, 0.0542], ["Si", 0.6669, 0.6674, 0.0541], ["Si", 0.8327, 0.0002, 0.0548], ["Si", 0.6668, 0.1668, 0.054], ["Si", 0.8336, 0.5007, 0.0542], ["Si", 0.0001, 0.8335, 0.0541], ["Si", 1.0, 0.333, 0.0542], ["C", 0.1667, 0.5, 0.0676], ["C", 0.3333, 0.8333, 0.0676], ["C", 0.1667, 1.0, 0.0676], ["C", 0.3333, 0.3333, 0.0676], ["C", 0.5, 0.6667, 0.0676], ["C", 0.5, 0.1667, 0.0676], ["C", 0.6667, 0.5, 0.0676], ["C", 0.8333, 0.8333, 0.0676], ["C", 0.6667, 1.0, 0.0676], ["C", 0.8333, 0.3333, 0.0676], ["C", 0.0, 0.6667, 0.0676], ["C", 0.0, 0.1667, 0.0676], ["Si", 0.1667, 0.5, 0.1084], ["Si", 0.3333, 0.8333, 0.1084], ["Si", 0.1667, 1.0, 0.1084], ["Si", 0.3333, 0.3333, 0.1084], ["Si", 0.5, 0.6667, 0.1084], ["Si", 0.5, 0.1667, 0.1084], ["Si", 0.6667, 0.5, 0.1084], ["Si", 0.8333, 0.8333, 0.1084], ["Si", 0.6667, 1.0, 0.1084], ["Si", 0.8333, 0.3333, 0.1084], ["Si", 0.0, 0.6667, 0.1084], ["Si", 0.0, 0.1667, 0.1084], ["C", 0.1667, 0.6667, 0.122], ["C", 0.3333, 0.0, 0.122], ["C", 0.1667, 0.1667, 0.122], ["C", 0.3333, 0.5, 0.122], ["C", 0.5, 0.8333, 0.122], ["C", 0.5, 0.3333, 0.122], ["C", 0.6667, 0.6667, 0.122], ["C", 0.8333, 0.0, 0.122], ["C", 0.6667, 0.1667, 0.122], ["C", 0.8333, 0.5, 0.122], ["C", 0.0, 0.8333, 0.122], ["C", 0.0, 0.3333, 0.122], ["Si", 0.1667, 0.6667, 0.1626], ["Si", 0.3333, 0.0, 0.1626], ["Si", 0.1667, 0.1667, 0.1626], ["Si", 0.3333, 0.5, 0.1626], ["Si", 0.5, 0.8333, 0.1626], ["Si", 0.5, 0.3333, 0.1626], ["Si", 0.6667, 0.6667, 0.1626], ["Si", 0.8333, 0.0, 0.1626], ["Si", 0.6667, 0.1667, 0.1626], ["Si", 0.8333, 0.5, 0.1626], ["Si", 0.0, 0.8333, 0.1626], ["Si", 0.0, 0.3333, 0.1626], ["C", 1.0, 0.5, 0.176], ["C", 0.1667, 0.8333, 0.176], ["C", 0.0, 0.0, 0.176], ["C", 0.1667, 0.3333, 0.176], ["C", 0.3333, 0.6667, 0.176], ["C", 0.3333, 0.1667, 0.176], ["C", 0.5, 0.5, 0.176], ["C", 0.6667, 0.8333, 0.176], ["C", 0.5, 1.0, 0.176], ["C", 0.6667, 0.3333, 0.176], ["C", 0.8333, 0.6667, 0.176], ["C", 0.8333, 0.1667, 0.176], ["Si", 1.0, 0.5, 0.2168], ["Si", 0.1667, 0.8333, 0.2168], ["Si", 0.0, 0.0, 0.2168], ["Si", 0.1667, 0.3333, 0.2168], ["Si", 0.3333, 0.6667, 0.2168], ["Si", 0.3333, 0.1667, 0.2168], ["Si", 0.5, 0.5, 0.2168], ["Si", 0.6667, 0.8333, 0.2168], ["Si", 0.5, 1.0, 0.2168], ["Si", 0.6667, 0.3333, 0.2168], ["Si", 0.8333, 0.6667, 0.2168], ["Si", 0.8333, 0.1667, 0.2168], ["C", 0.1667, 0.6667, 0.2303], ["C", 0.3333, 0.0, 0.2303], ["C", 0.1667, 0.1667, 0.2303], ["C", 0.3333, 0.5, 0.2303], ["C", 0.5, 0.8333, 0.2303], ["C", 0.5, 0.3333, 0.2303], ["C", 0.6667, 0.6667, 0.2303], ["C", 0.8333, 0.0, 0.2303], ["C", 0.6667, 0.1667, 0.2303], ["C", 0.8333, 0.5, 0.2303], ["C", 0.0, 0.8333, 0.2303], ["C", 0.0, 0.3333, 0.2303], ["H", 0.1667, 0.6667, 0.2534], ["H", 0.3333, 0.0, 0.2534], ["H", 0.1667, 0.1667, 0.2534], ["H", 0.3333, 0.5, 0.2534], ["H", 0.5, 0.8333, 0.2534], ["H", 0.5, 0.3333, 0.2534], ["H", 0.6667, 0.6667, 0.2534], ["H", 0.8333, 0.0, 0.2534], ["H", 0.6667, 0.1667, 0.2534], ["H", 0.8333, 0.5, 0.2534], ["H", 0.0, 0.8333, 0.2534], ["H", 0.0, 0.3333, 0.2534], ["O", 0.3612, 0.3579, 0.8829], ["Si", 0.437, 0.1356, 0.941], ["O", 0.6009, 0.5519, 0.9134], ["O", 0.4279, 0.1269, 0.6651], ["Si", 0.5204, 0.4048, 0.8947], ["O", 0.998, 0.4845, 0.9651], ["O", 0.5277, 0.4931, 0.9659], ["Si", 0.9978, 0.9907, 0.742], ["O", 0.6618, 0.8209, 0.6243], ["O", 0.1254, 0.9676, 0.6599], ["O", 0.7587, 0.1596, 0.776], ["O", 0.9386, 0.1705, 0.6719], ["Si", 0.8474, 0.0816, 0.7866], ["O", 0.1494, 0.717, 0.916], ["Ti", 0.8098, 0.3151, 0.931], ["O", 0.1123, 0.144, 0.7255], ["O", 0.2308, 0.0172, 0.8601], ["Si", 0.6718, 0.1407, 0.7464], ["O", 0.5112, 0.0607, 0.8631], ["O", 0.3039, 0.6491, 0.6237], ["O", 0.0613, 0.8324, 0.8227], ["O", 0.859, 0.9845, 0.9188], ["Si", 0.1069, 0.3474, 0.8177], ["Ti", 0.1786, 0.6399, 0.8839], ["O", 0.7444, 0.9472, 0.8075], ["O", 0.5089, 0.2751, 0.9177], ["O", 0.3497, 0.9755, 0.8159], ["Si", 0.4365, 0.1978, 0.7552], ["O", 0.5475, 0.5392, 0.6264], ["O", 0.7344, 0.7252, 0.6709], ["O", 0.3293, 0.8244, 0.667], ["Si", 0.6807, 0.1164, 0.8705], ["O", 0.7163, 0.9385, 0.6932], ["O", 0.4055, 0.2855, 0.7802], ["O", 0.9983, 0.2009, 0.8008], ["O", 0.8877, 0.7224, 0.6263], ["Ti", 0.345, 0.8422, 0.7453], ["O", 0.3391, 0.9958, 0.9208], ["O", 0.8287, 0.666, 0.9645], ["O", 0.259, 0.2369, 0.677], ["O", 0.64, 0.2926, 0.6265], ["Si", 0.8351, 0.9999, 0.9524], ["O", 0.0803, 0.9355, 0.9274], ["O", 0.8985, 0.8688, 0.7169], ["O", 0.0291, 0.4461, 0.8156], ["O", 0.2907, 0.7967, 0.8622], ["O", 0.6902, 0.8588, 0.9646], ["Si", 0.0077, 0.9977, 0.9055], ["Si", 0.2676, 0.2646, 0.7122], ["O", 0.7887, 0.1901, 0.7193], ["Si", 0.4408, 0.588, 0.7337], ["O", 0.5326, 0.5056, 0.8171], ["O", 0.224, 0.4889, 0.8988], ["Si", 0.3487, 0.9653, 0.8503], ["Si", 0.6094, 0.6859, 0.6474], ["O", 0.3055, 0.1714, 0.6237], ["O", 0.1622, 0.343, 0.964], ["O", 0.1276, 0.3151, 0.6252], ["O", 0.5103, 0.06, 0.9623], ["Si", 0.67, 0.5657, 0.8385], ["O", 0.0703, 0.9343, 0.7648], ["Si", 0.041, 0.8056, 0.646], ["Si", 0.3291, 0.6761, 0.6583], ["O", 0.2608, 0.4123, 0.8015], ["Si", 0.4167, 0.4356, 0.7916], ["O", 0.299, 0.6371, 0.9628], ["Si", 0.1825, 0.8674, 0.932], ["Si", 0.2773, 0.1221, 0.6577], ["O", 0.7235, 0.9909, 0.862], ["Si", 0.5645, 0.1434, 0.6473], ["Ti", 0.1901, 0.898, 0.7905], ["O", 0.9849, 0.3562, 0.9198], ["O", 0.7197, 0.7384, 0.8438], ["O", 0.1363, 0.3321, 0.8517], ["O", 0.5427, 0.9783, 0.7395], ["O", 0.3902, 0.2325, 0.7242], ["O", 0.6831, 0.3434, 0.9648], ["O", 0.9847, 0.0368, 0.6237], ["O", 0.9807, 0.0173, 0.9674], ["O", 0.5089, 0.0119, 0.6236], ["Si", 0.7848, 0.9147, 0.8395], ["O", 0.8003, 0.466, 0.9184], ["O", 0.8254, 0.1456, 0.9638], ["Ti", 0.6874, 0.5141, 0.9435], ["O", 0.344, 0.0249, 0.7611], ["O", 0.3424, 0.1711, 0.964], ["O", 0.7083, 0.167, 0.9042], ["O", 0.7973, 0.5405, 0.8248], ["O", 0.8447, 0.1789, 0.6216], ["O", 0.188, 0.5773, 0.6787], ["Ti", 0.1446, 0.4763, 0.9431], ["Si", 0.7813, 0.1101, 0.6896], ["O", 0.8791, 0.0204, 0.7573], ["O", 0.1025, 0.1704, 0.8971], ["O", 0.68, 0.1418, 0.6683], ["O", 0.7783, 0.2596, 0.8502], ["O", 0.2157, 0.7595, 0.7753], ["O", 0.0309, 0.6992, 0.6713], ["O", 0.1778, 0.8337, 0.9657], ["O", 0.327, 0.4365, 0.7168], ["O", 0.9716, 0.8802, 0.8798], ["O", 0.4701, 0.6653, 0.665], ["Si", 0.1993, 0.333, 0.8835], ["O", 0.4711, 0.5475, 0.7652], ["Ti", 0.8893, 0.4455, 0.8383], ["Si", 0.7395, 0.804, 0.7025], ["Si", 0.1805, 0.7266, 0.6871], ["O", 0.6191, 0.4511, 0.8656], ["O", 0.1597, 0.821, 0.6217], ["O", 0.9632, 0.0007, 0.8373], ["O", 0.6026, 0.6797, 0.7196], ["Si", 0.9784, 0.1754, 0.6387], ["O", 0.0091, 0.5547, 0.8672], ["Si", 0.0593, 0.9295, 0.8491], ["O", 0.3697, 0.6898, 0.7347], ["O", 0.606, 0.2484, 0.7502], ["O", 0.2062, 0.8047, 0.7171]]}, "structure_after_r2scan": {"lattice_angstrom": [[9.228, 5.328, 0.0], [-9.228, 5.328, 0.0], [0.0, 0.0, 46.463]], "sites_fractional": [["Si", 0.9993, 0.4995, 0.5829], ["Si", 0.1666, 0.8339, 0.5879], ["Si", 0.9965, 0.0064, 0.5896], ["Si", 0.1638, 0.3314, 0.5909], ["Si", 0.3297, 0.6625, 0.5899], ["Si", 0.3261, 0.165, 0.59], ["Si", 0.5086, 0.5044, 0.5916], ["Si", 0.6644, 0.8303, 0.5901], ["Si", 0.4991, 0.9984, 0.5893], ["Si", 0.6581, 0.3218, 0.5927], ["Si", 0.8442, 0.6789, 0.5921], ["Si", 0.829, 0.1652, 0.5877], ["C", 0.1661, 0.6659, 0.5749], ["C", 0.3333, 0.001, 0.5762], ["C", 0.1639, 0.1685, 0.5756], ["C", 0.3349, 0.4976, 0.5781], ["C", 0.4967, 0.83, 0.5768], ["C", 0.4988, 0.3327, 0.5782], ["C", 0.6728, 0.6684, 0.5767], ["C", 0.828, 0.9979, 0.5755], ["C", 0.6646, 0.1658, 0.5755], ["C", 0.8295, 0.4991, 0.5801], ["C", 0.0026, 0.8403, 0.5759], ["C", 0.9998, 0.3337, 0.5753], ["Si", 0.1673, 0.6666, 0.5344], ["Si", 0.3333, 0.0007, 0.5357], ["Si", 0.1664, 0.1671, 0.5356], ["Si", 0.3341, 0.4988, 0.5365], ["Si", 0.4997, 0.8326, 0.5359], ["Si", 0.4996, 0.333, 0.5366], ["Si", 0.6684, 0.6674, 0.5361], ["Si", 0.8316, 0.9986, 0.5354], ["Si", 0.6656, 0.1662, 0.5354], ["Si", 0.8315, 0.4995, 0.5358], ["Si", 1.0, 0.8356, 0.5356], ["Si", 0.0006, 0.3332, 0.5346], ["C", 0.1667, 0.5, 0.5222], ["C", 0.3333, 0.8333, 0.5222], ["C", 0.1667, 1.0, 0.5222], ["C", 0.3333, 0.3333, 0.5222], ["C", 0.5, 0.6667, 0.5222], ["C", 0.5, 0.1667, 0.5222], ["C", 0.6667, 0.5, 0.5222], ["C", 0.8333, 0.8333, 0.5222], ["C", 0.6667, 1.0, 0.5222], ["C", 0.8333, 0.3333, 0.5222], ["C", 0.0, 0.6667, 0.5222], ["C", 0.0, 0.1667, 0.5222], ["Si", 0.1667, 0.5, 0.4814], ["Si", 0.3333, 0.8333, 0.4814], ["Si", 0.1667, 1.0, 0.4814], ["Si", 0.3333, 0.3333, 0.4814], ["Si", 0.5, 0.6667, 0.4814], ["Si", 0.5, 0.1667, 0.4814], ["Si", 0.6667, 0.5, 0.4814], ["Si", 0.8333, 0.8333, 0.4814], ["Si", 0.6667, 1.0, 0.4814], ["Si", 0.8333, 0.3333, 0.4814], ["Si", 0.0, 0.6667, 0.4814], ["Si", 0.0, 0.1667, 0.4814], ["C", 0.1667, 0.6667, 0.4679], ["C", 0.3333, 0.0, 0.4679], ["C", 0.1667, 0.1667, 0.4679], ["C", 0.3333, 0.5, 0.4679], ["C", 0.5, 0.8333, 0.4679], ["C", 0.5, 0.3333, 0.4679], ["C", 0.6667, 0.6667, 0.4679], ["C", 0.8333, 0.0, 0.4679], ["C", 0.6667, 0.1667, 0.4679], ["C", 0.8333, 0.5, 0.4679], ["C", 0.0, 0.8333, 0.4679], ["C", 0.0, 0.3333, 0.4679], ["Si", 0.1667, 0.6667, 0.4272], ["Si", 0.3333, 0.0, 0.4272], ["Si", 0.1667, 0.1667, 0.4272], ["Si", 0.3333, 0.5, 0.4272], ["Si", 0.5, 0.8333, 0.4272], ["Si", 0.5, 0.3333, 0.4272], ["Si", 0.6667, 0.6667, 0.4272], ["Si", 0.8333, 0.0, 0.4272], ["Si", 0.6667, 0.1667, 0.4272], ["Si", 0.8333, 0.5, 0.4272], ["Si", 0.0, 0.8333, 0.4272], ["Si", 0.0, 0.3333, 0.4272], ["C", 1.0, 0.5, 0.4138], ["C", 0.1667, 0.8333, 0.4138], ["C", 0.0, 0.0, 0.4138], ["C", 0.1667, 0.3333, 0.4138], ["C", 0.3333, 0.6667, 0.4138], ["C", 0.3333, 0.1667, 0.4138], ["C", 0.5, 0.5, 0.4138], ["C", 0.6667, 0.8333, 0.4138], ["C", 0.5, 1.0, 0.4138], ["C", 0.6667, 0.3333, 0.4138], ["C", 0.8333, 0.6667, 0.4138], ["C", 0.8333, 0.1667, 0.4138], ["Si", 1.0, 0.5, 0.373], ["Si", 0.1667, 0.8333, 0.373], ["Si", 0.0, 0.0, 0.373], ["Si", 0.1667, 0.3333, 0.373], ["Si", 0.3333, 0.6667, 0.373], ["Si", 0.3333, 0.1667, 0.373], ["Si", 0.5, 0.5, 0.373], ["Si", 0.6667, 0.8333, 0.373], ["Si", 0.5, 1.0, 0.373], ["Si", 0.6667, 0.3333, 0.373], ["Si", 0.8333, 0.6667, 0.373], ["Si", 0.8333, 0.1667, 0.373], ["C", 0.1667, 0.6667, 0.3595], ["C", 0.3333, 0.0, 0.3595], ["C", 0.1667, 0.1667, 0.3595], ["C", 0.3333, 0.5, 0.3595], ["C", 0.5, 0.8333, 0.3595], ["C", 0.5, 0.3333, 0.3595], ["C", 0.6667, 0.6667, 0.3595], ["C", 0.8333, 0.0, 0.3595], ["C", 0.6667, 0.1667, 0.3595], ["C", 0.8333, 0.5, 0.3595], ["C", 0.0, 0.8333, 0.3595], ["C", 0.0, 0.3333, 0.3595], ["H", 0.1667, 0.6667, 0.3364], ["H", 0.3333, 0.0, 0.3364], ["H", 0.1667, 0.1667, 0.3364], ["H", 0.3333, 0.5, 0.3364], ["H", 0.5, 0.8333, 0.3364], ["H", 0.5, 0.3333, 0.3364], ["H", 0.6667, 0.6667, 0.3364], ["H", 0.8333, 0.0, 0.3364], ["H", 0.6667, 0.1667, 0.3364], ["H", 0.8333, 0.5, 0.3364], ["H", 0.0, 0.8333, 0.3364], ["H", 0.0, 0.3333, 0.3364], ["Si", 0.9998, 0.4987, 0.001], ["Si", 0.1678, 0.8314, 0.0007], ["Si", 0.9989, 0.0019, 0.0018], ["Si", 0.1676, 0.3336, 0.0001], ["Si", 0.3286, 0.6615, 0.9978], ["Si", 0.3345, 0.1661, 0.9997], ["Si", 0.5041, 0.4975, 0.0003], ["Si", 0.6667, 0.8336, 0.0003], ["Si", 0.5007, 0.0094, 0.9976], ["Si", 0.6702, 0.3345, 0.0005], ["Si", 0.8334, 0.6676, 0.9999], ["Si", 0.8325, 0.1635, 0.0006], ["C", 0.1667, 0.665, 0.0139], ["C", 0.3334, 1.0, 0.0134], ["C", 0.1689, 0.1678, 0.0131], ["C", 0.3359, 0.4998, 0.0129], ["C", 0.4972, 0.8351, 0.0103], ["C", 0.501, 0.3301, 0.014], ["C", 0.6672, 0.6682, 0.0138], ["C", 0.8313, 0.9992, 0.0152], ["C", 0.6686, 0.1672, 0.0133], ["C", 0.8346, 0.5016, 0.0139], ["C", 0.0011, 0.8343, 0.0131], ["C", 0.9992, 0.3305, 0.0137], ["Si", 0.1669, 0.6662, 0.0541], ["Si", 0.3339, 0.0001, 0.0539], ["Si", 0.1676, 0.1673, 0.054], ["Si", 0.3339, 0.5001, 0.0536], ["Si", 0.4988, 0.8337, 0.0528], ["Si", 0.5, 0.3324, 0.0541], ["Si", 0.6667, 0.667, 0.0541], ["Si", 0.8326, 0.9999, 0.0548], ["Si", 0.6668, 0.1665, 0.054], ["Si", 0.8335, 0.5004, 0.0542], ["Si", 0.9998, 0.8331, 0.054], ["Si", 0.9996, 0.3324, 0.0542], ["C", 0.1667, 0.5, 0.0676], ["C", 0.3333, 0.8333, 0.0676], ["C", 0.1667, 1.0, 0.0676], ["C", 0.3333, 0.3333, 0.0676], ["C", 0.5, 0.6667, 0.0676], ["C", 0.5, 0.1667, 0.0676], ["C", 0.6667, 0.5, 0.0676], ["C", 0.8333, 0.8333, 0.0676], ["C", 0.6667, 1.0, 0.0676], ["C", 0.8333, 0.3333, 0.0676], ["C", 0.0, 0.6667, 0.0676], ["C", 0.0, 0.1667, 0.0676], ["Si", 0.1667, 0.5, 0.1084], ["Si", 0.3333, 0.8333, 0.1084], ["Si", 0.1667, 1.0, 0.1084], ["Si", 0.3333, 0.3333, 0.1084], ["Si", 0.5, 0.6667, 0.1084], ["Si", 0.5, 0.1667, 0.1084], ["Si", 0.6667, 0.5, 0.1084], ["Si", 0.8333, 0.8333, 0.1084], ["Si", 0.6667, 1.0, 0.1084], ["Si", 0.8333, 0.3333, 0.1084], ["Si", 0.0, 0.6667, 0.1084], ["Si", 0.0, 0.1667, 0.1084], ["C", 0.1667, 0.6667, 0.122], ["C", 0.3333, 0.0, 0.122], ["C", 0.1667, 0.1667, 0.122], ["C", 0.3333, 0.5, 0.122], ["C", 0.5, 0.8333, 0.122], ["C", 0.5, 0.3333, 0.122], ["C", 0.6667, 0.6667, 0.122], ["C", 0.8333, 0.0, 0.122], ["C", 0.6667, 0.1667, 0.122], ["C", 0.8333, 0.5, 0.122], ["C", 0.0, 0.8333, 0.122], ["C", 0.0, 0.3333, 0.122], ["Si", 0.1667, 0.6667, 0.1626], ["Si", 0.3333, 0.0, 0.1626], ["Si", 0.1667, 0.1667, 0.1626], ["Si", 0.3333, 0.5, 0.1626], ["Si", 0.5, 0.8333, 0.1626], ["Si", 0.5, 0.3333, 0.1626], ["Si", 0.6667, 0.6667, 0.1626], ["Si", 0.8333, 0.0, 0.1626], ["Si", 0.6667, 0.1667, 0.1626], ["Si", 0.8333, 0.5, 0.1626], ["Si", 0.0, 0.8333, 0.1626], ["Si", 0.0, 0.3333, 0.1626], ["C", 1.0, 0.5, 0.176], ["C", 0.1667, 0.8333, 0.176], ["C", 0.0, 0.0, 0.176], ["C", 0.1667, 0.3333, 0.176], ["C", 0.3333, 0.6667, 0.176], ["C", 0.3333, 0.1667, 0.176], ["C", 0.5, 0.5, 0.176], ["C", 0.6667, 0.8333, 0.176], ["C", 0.5, 1.0, 0.176], ["C", 0.6667, 0.3333, 0.176], ["C", 0.8333, 0.6667, 0.176], ["C", 0.8333, 0.1667, 0.176], ["Si", 1.0, 0.5, 0.2168], ["Si", 0.1667, 0.8333, 0.2168], ["Si", 0.0, 0.0, 0.2168], ["Si", 0.1667, 0.3333, 0.2168], ["Si", 0.3333, 0.6667, 0.2168], ["Si", 0.3333, 0.1667, 0.2168], ["Si", 0.5, 0.5, 0.2168], ["Si", 0.6667, 0.8333, 0.2168], ["Si", 0.5, 1.0, 0.2168], ["Si", 0.6667, 0.3333, 0.2168], ["Si", 0.8333, 0.6667, 0.2168], ["Si", 0.8333, 0.1667, 0.2168], ["C", 0.1667, 0.6667, 0.2303], ["C", 0.3333, 0.0, 0.2303], ["C", 0.1667, 0.1667, 0.2303], ["C", 0.3333, 0.5, 0.2303], ["C", 0.5, 0.8333, 0.2303], ["C", 0.5, 0.3333, 0.2303], ["C", 0.6667, 0.6667, 0.2303], ["C", 0.8333, 0.0, 0.2303], ["C", 0.6667, 0.1667, 0.2303], ["C", 0.8333, 0.5, 0.2303], ["C", 0.0, 0.8333, 0.2303], ["C", 0.0, 0.3333, 0.2303], ["H", 0.1667, 0.6667, 0.2534], ["H", 0.3333, 0.0, 0.2534], ["H", 0.1667, 0.1667, 0.2534], ["H", 0.3333, 0.5, 0.2534], ["H", 0.5, 0.8333, 0.2534], ["H", 0.5, 0.3333, 0.2534], ["H", 0.6667, 0.6667, 0.2534], ["H", 0.8333, 0.0, 0.2534], ["H", 0.6667, 0.1667, 0.2534], ["H", 0.8333, 0.5, 0.2534], ["H", 0.0, 0.8333, 0.2534], ["H", 0.0, 0.3333, 0.2534], ["O", 0.3559, 0.3403, 0.8834], ["Si", 0.4291, 0.1213, 0.9414], ["O", 0.5924, 0.5341, 0.9134], ["O", 0.4262, 0.1163, 0.6656], ["Si", 0.5153, 0.3865, 0.8949], ["O", 0.001, 0.4848, 0.966], ["O", 0.5279, 0.4892, 0.9664], ["Si", 0.9894, 0.9644, 0.7422], ["O", 0.6578, 0.8124, 0.625], ["O", 0.123, 0.9535, 0.6606], ["O", 0.7502, 0.1331, 0.7766], ["O", 0.9353, 0.1581, 0.6724], ["Si", 0.8396, 0.0554, 0.7868], ["O", 0.1436, 0.6989, 0.9165], ["Ti", 0.8004, 0.3001, 0.9301], ["O", 0.1042, 0.1193, 0.7262], ["O", 0.2247, 0.9966, 0.8607], ["Si", 0.6637, 0.1132, 0.7469], ["O", 0.5048, 0.0377, 0.8631], ["O", 0.3017, 0.6424, 0.6239], ["O", 0.0554, 0.8093, 0.8237], ["O", 0.8552, 0.971, 0.9191], ["Si", 0.1013, 0.3223, 0.8173], ["Ti", 0.168, 0.6193, 0.8837], ["O", 0.737, 0.9216, 0.8078], ["O", 0.5041, 0.2579, 0.9179], ["O", 0.3419, 0.9578, 0.8161], ["Si", 0.4278, 0.1696, 0.7553], ["O", 0.543, 0.5297, 0.6264], ["O", 0.726, 0.7048, 0.671], ["O", 0.3226, 0.8091, 0.6686], ["Si", 0.6749, 0.0936, 0.8701], ["O", 0.7132, 0.9202, 0.6928], ["O", 0.399, 0.257, 0.7808], ["O", 0.99, 0.1738, 0.8013], ["O", 0.8855, 0.7149, 0.6266], ["Ti", 0.3362, 0.8147, 0.7464], ["O", 0.3328, 0.9797, 0.9216], ["O", 0.8263, 0.6597, 0.9648], ["O", 0.2523, 0.2194, 0.6777], ["O", 0.6381, 0.2852, 0.6273], ["Si", 0.8334, 0.9947, 0.9524], ["O", 0.073, 0.9186, 0.9282], ["O", 0.8896, 0.8434, 0.7171], ["O", 0.0279, 0.4247, 0.8155], ["O", 0.281, 0.7759, 0.8621], ["O", 0.6895, 0.8551, 0.9651], ["Si", 0.0023, 0.981, 0.9058], ["Si", 0.2593, 0.2403, 0.713], ["O", 0.7819, 0.1659, 0.72], ["Si", 0.4357, 0.5634, 0.7347], ["O", 0.5239, 0.4767, 0.8179], ["O", 0.2156, 0.4715, 0.8977], ["Si", 0.3418, 0.9448, 0.8505], ["Si", 0.6038, 0.6745, 0.6474], ["O", 0.3013, 0.1597, 0.6242], ["O", 0.1594, 0.3396, 0.9647], ["O", 0.1264, 0.3098, 0.6258], ["O", 0.5081, 0.0545, 0.963], ["Si", 0.6642, 0.5412, 0.8387], ["O", 0.0612, 0.908, 0.7651], ["Si", 0.0383, 0.7927, 0.6462], ["Si", 0.3237, 0.6632, 0.6585], ["O", 0.2555, 0.3846, 0.8012], ["Si", 0.412, 0.4084, 0.7918], ["O", 0.2978, 0.6322, 0.9632], ["Si", 0.1761, 0.8507, 0.9323], ["Si", 0.2743, 0.1086, 0.658], ["O", 0.7159, 0.9661, 0.8623], ["Si", 0.5637, 0.1351, 0.6477], ["Ti", 0.1814, 0.8731, 0.7912], ["O", 0.9797, 0.348, 0.921], ["O", 0.7127, 0.7134, 0.8444], ["O", 0.1305, 0.3069, 0.8512], ["O", 0.5357, 0.9497, 0.7406], ["O", 0.38, 0.2047, 0.7246], ["O", 0.6826, 0.34, 0.9651], ["O", 0.9841, 0.0308, 0.6243], ["O", 0.9795, 0.0148, 0.9676], ["O", 0.507, 0.0039, 0.624], ["Si", 0.7767, 0.8893, 0.8397], ["O", 0.7939, 0.4536, 0.9185], ["O", 0.8226, 0.1399, 0.9639], ["Ti", 0.685, 0.5079, 0.9439], ["O", 0.3351, 0.9971, 0.7612], ["O", 0.3379, 0.1616, 0.9642], ["O", 0.7047, 0.1476, 0.9036], ["O", 0.7918, 0.5175, 0.8248], ["O", 0.8446, 0.1747, 0.6223], ["O", 0.1809, 0.5584, 0.6781], ["Ti", 0.1414, 0.4724, 0.944], ["Si", 0.7765, 0.0921, 0.6897], ["O", 0.8705, 0.9928, 0.7577], ["O", 0.0983, 0.1539, 0.8976], ["O", 0.6755, 0.1272, 0.6689], ["O", 0.774, 0.2363, 0.8497], ["O", 0.2127, 0.7353, 0.777], ["O", 0.0251, 0.683, 0.6711], ["O", 0.1755, 0.8237, 0.9662], ["O", 0.3196, 0.4113, 0.7185], ["O", 0.9667, 0.8594, 0.8808], ["O", 0.465, 0.6532, 0.6654], ["Si", 0.1942, 0.3151, 0.8832], ["O", 0.4721, 0.5227, 0.7657], ["Ti", 0.8845, 0.4218, 0.8376], ["Si", 0.732, 0.783, 0.7025], ["Si", 0.1711, 0.7053, 0.6877], ["O", 0.6157, 0.4298, 0.8662], ["O", 0.1576, 0.8104, 0.6221], ["O", 0.9553, 0.977, 0.8383], ["O", 0.5951, 0.6592, 0.7197], ["Si", 0.9774, 0.1692, 0.6391], ["O", 0.9959, 0.5283, 0.8677], ["Si", 0.0531, 0.9079, 0.8499], ["O", 0.3604, 0.6607, 0.7369], ["O", 0.5971, 0.22, 0.7506], ["O", 0.1916, 0.7722, 0.7186]]}, "definitions": "The barrier for holes is the channel's valence edge less the insulator's, and that for electrons is the insulator's conduction edge less the channel's. By our own rule, the glass's valence edge passes over one filled level for every 20 anions, which in oxides usually puts it 0.2 to 0.7 eV under the highest, and with nitrogen can put it further. Its conduction edge passes over up to as many empty levels that are spread over fewer than ten atoms.", "run_times": ["r²SCAN and HSE06 on the channel's crystal (8 atoms): 8 s on 16 vCPUs (Intel Xeon).", "melt, quench and vibrations of the glass with PET-MAD, 6 runs (120 atoms): 1,881 to 2,859 s each on 4 vCPUs (AMD EPYC).", "r²SCAN relaxation of the glass in the DFT code, 6 runs (120 atoms): 203 to 392 s each on 16 vCPUs (AMD EPYC).", "levels of the glass in the DFT code, once with HSE06 and twice with dielectric-dependent PBE0, 6 runs (120 atoms): 291 to 526 s each on 16 vCPUs (AMD EPYC, Intel Xeon).", "melt and quench of the insulator on the channel with PET-MAD, 10 runs (285 atoms): 1,170 to 2,251 s each on 16 vCPUs (AMD EPYC).", "r²SCAN relaxation of the stack in the DFT code, 10 runs (381 atoms): 179 to 262 s each on 16 vCPUs (AMD EPYC, Intel Xeon)."]}